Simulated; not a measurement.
{"formula": "Mg7Al10", "space_group": "R-3m", "property": "optical response and colour of a metal", "method": {"name": "r²SCAN", "program": "dft", "known_error": "In our tests on 21 metals, its reflectance near 633 nm missed the measured one by 4 percentage points in the median, but by 19 to 28 in copper, TiN and AuAl₂, and in an earlier test by 38 in VN."}, "notes": ["The spectrum is that of independent particles, without local fields or spin–orbit coupling. The free electrons' damping isn't calculated, but taken as 0.1 eV. The transitions between bands are smeared by 0.1 eV, and their lifetimes, which would smooth peaks and dips, are left out.", "A reflectance is a flat surface's at normal incidence, and the colour is that of its mirror reflection in daylight. They and ε are means over polarisations. The film is free-standing and has that mean ε, and the sunlight is AM1.5G. The sphere is far smaller than the wavelength, and a value for a range is a mean over photon energy.", "The lowest plasmon is taken as the first energy at which ε₁ rises through zero with an ε₂ under 2, or under 5 if that zero is sharp. The strongest peak of energy loss can lie far higher. Over 8 eV ε₁ often grazes zero, so the plasmon can be many eV wide, and another zero could have counted. Its energy hasn't been tested against measurement."], "structure": {"cell": {"a": 5.29, "c": 42.405}, "sites": [["Mg", "3a", 0, 0, 0], ["Mg", "6c", 0, 0, 0.139], ["Mg", "6c", 0, 0, 0.3753], ["Mg", "6c", 0, 0, 0.4476], ["Al", "6c", 0, 0, 0.2056], ["Al", "6c", 0, 0, 0.311], ["Al", "18h", 0.1643, 0.8357, 0.9251]], "relaxed_in": "r²SCAN", "starting_structure": "a guess, made by putting other elements into another crystal's structure, and relaxing or resizing it with learned potentials"}, "values": {"unscreened_plasma_energy_of_free_electrons_eV": 5.23, "least_unscreened_plasma_energy_over_polarisations_eV": 4.52, "polarisation_of_plasmon_and_onset": "across c", "lowest_plasmon_eV": 13.37, "interband_onset_eV": null, "reflectance_percent": {"450 nm": 83, "550 nm": 82, "633 nm": 82, "650 nm": 82}, "permittivity_at_633_nm": {"ε1": -34, "ε2": 29}, "interband_ε2": {"0.5 eV": 148, "0.75 eV": 110, "1 eV": 73, "1.25 eV": 63, "1.5 eV": 57, "2 eV": 27, "3 eV": 8.5, "5 eV": 1.6}, "plasmonic_quality_−ε1/ε2_at_633_nm": 1.2, "colour_CIELAB": {"L*": 93, "a*": 0, "b*": 0, "C*": 0}, "sunlight_absorbed_by_an_opaque_piece_percent": 19, "daylight_through_a_10_nm_film_percent": 12, "width_of_hyperbolic_range_eV": 0.0, "absorption_of_a_small_sphere_in_water_um2_per_um3": {"400 to 700 nm": 6.1, "700 to 1350 nm": 1.8}, "mean_interband_ε2_from_800_to_2500_nm": 86}, "ground_state": {"method": "r²SCAN", "program": "dft", "energy_above_hull_meV_per_atom": 85, "magnetic_order": "none"}, "notes_on_the_results": {"notes": ["The free electrons' plasma energy is 5.23 eV (5.5 across c and 4.5 along c). The plasmon is given for light polarised across c, where the crystal conducts best. With the transitions between bands, the lowest plasmon lies at 13.37 eV, where that polarisation's ε₁ rises through zero and ε₂, with the free electrons' part, is 0.05.", "For light polarised across c, the ε₂ of the transitions between bands is already over 1 at 0.3 eV, the lowest energy that is looked at, so no onset is given. A clear window, in which it stays under 1 just above the plasmon, is looked for only where the plasmon lies under 5 eV.", "At 633 nm, depending on the polarisation, it reflects 83% across c and 79% along c, a contrast of 4 points.", "The absorption of a small sphere of it in water has no strong, clear peak between 0.5 and 5 eV, but rises to 80 μm² per μm³ by 5 eV. The sphere's plasmon needs ε₁ near −3.5 and a small ε₂.", "From 1.13 eV to 1.29 eV, ε₁ is negative for one polarisation and positive for another. But to count as hyperbolic it has to be larger in size than ε₂ in both, and no such range is 0.05 eV wide. Within that stretch it comes nearest at 1.22 eV, where ε is −44 + 61i across c and 3.8 + 69i along c."]}, "run_times": {"this_property": ["r²SCAN single point with independent-particle optics (17 atoms, 169 k-points, 150 bands, k·p interpolation between the k-points): 68 s on 4 vCPUs (Intel Xeon)."]}}